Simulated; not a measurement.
{"formula": "Mn3Rh4Al", "space_group": "Pmmm", "property": "magnetic ground state among collinear orders", "method": {"name": "r²SCAN", "program": "dft", "known_error": "On metals of V to Ni other than oxides and halides in our tests, it told rightly whether a magnet has a net moment or is an antiferromagnet in 82 of 96, made strong magnets' net moments 14% too large on average, and gave moments to 13 of 22 that have no magnetic order. Its competing phases and elements may have used any of our builds. Put on one zero, their energies agreed within 0.13 meV per atom in nine of ten, but about one magnetic run in fifty ended in another state."}, "notes": ["The moments are spins alone, and a site's is that within a sphere whose radius is about 0.4 of its atom's shortest bond.", "A label such as Mn1 counts that element's sites, in the structure's order.", "Plain r²SCAN's moments in the antiferromagnetic metals that we tested were about right where the measured ones are large, but 1 to 2 μB too high where those are about 2 μB or less. Plain r²SCAN also gives moments, small or large, to many metals that have no magnetic order.", "r²SCAN's large moments on Mn made several metals' volumes over 5% too large in our tests."], "caution": "Some of these results are doubtful; see the notes after them.", "values": {"magnetic_order": "antiferromagnetic", "kind_of_order_is_decided_in_this_method": true, "net_moment_μB_per_formula_unit": 0.0, "site_moments_μB": {"Mn1": [3.88, -3.88], "Mn2": [3.8, -3.8], "Rh1": [0.59, -0.59], "Rh3": [0.41, -0.41]}, "list_of_orders": [{"order": "the ground state's order (spins opposed in none of the Mn1–Mn2 pairs at 3.02 Å, none of the Mn1–Mn1 pairs at 4.26 Å and 1/4 of the Mn2–Mn2 pairs at 4.27 Å)", "energy_meV_per_magnetic_atom": -35}, {"order": "parallel spins", "energy_meV_per_magnetic_atom": 0}, {"order": "spins opposed in half of the Mn1–Mn2 pairs at 3.02 Å, none of the Mn1–Mn1 pairs at 4.26 Å and half of the Mn2–Mn2 pairs at 4.27 Å", "energy_meV_per_magnetic_atom": 16.3}, {"order": "spins opposed in all of the Mn1–Mn2 pairs at 3.02 Å, none of the Mn1–Mn1 pairs at 4.26 Å and none of the Mn2–Mn2 pairs at 4.27 Å", "energy_meV_per_magnetic_atom": 33}]}, "structure": {"cell": {"a": 3.037, "b": 4.248, "c": 8.54}, "sites": [["Mn", "1a", 0, 0, 0], ["Mn", "2r", 0, 0.5, 0.2487], ["Rh", "1f", 0.5, 0.5, 0], ["Rh", "1h", 0.5, 0.5, 0.5], ["Rh", "2s", 0.5, 0, 0.2579], ["Al", "1c", 0, 0, 0.5]], "relaxed_in": "r²SCAN", "starting_structure": "a calculated one from the Alexandria database"}, "ground_state": {"method": "r²SCAN", "program": "dft", "energy_above_hull_meV_per_atom": 0}, "notes_on_the_results": {"notes": ["By their coarse meshes of k-points, the list's energies can be several meV off.", "Spins are parallel out to 4.27 Å, and opposed in all of the Mn2–Mn2 pairs at 4.29 Å and in none at 5.22 Å. The spins form (001) layers 2.1 to 4.3 Å apart, three up and three down.", "This is the lowest state found from 18 collinear starts. The list's distances and energies, per Mn, are from rougher runs with fewer k-points, on the structure relaxed from parallel spins. With the two compared states relaxed and with the full k-points, this state lies 39 meV per Mn below parallel spins. The list leaves out further states, from +20 up."]}}